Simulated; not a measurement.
{"formula": "C12H10Cl2CsN2O4", "space_group": "P-1", "property": "orbital make-up of the electronic states", "method": {"name": "r²SCAN+rVV10, with Löwdin's projections of the states", "program": "our DFT code", "known_error": "In our tests on 61 crystals, our DFT code and VASP agreed within 0.05 eV on a centre and 1 point on a share nine times in ten, but another choice of orbitals often changes a share by 10 to 60% of itself, and typically moves a centre by 0.1 eV, or by 0.3 for an early metal's d and 0.7 for a metal's p."}, "notes": ["Our DFT code projects the states on free atoms' orbitals, made orthogonal by Löwdin's method, and our own script averages over energy, so counts and shares are approximate.", "A shell's centre is the mean energy of the middle 80% of its filled states, over all its element's atoms, and its marks are the means around their 10% and 90% points. Its count includes its share of the bonds, so a formally empty shell has one too.", "What a shell has below the lowest energy that is counted, as in the 2s bands of N, O and F, is left out, so its count can be short.", "Energies are from the valence-band top, and states are counted down to −12 eV, or −17 for Cs 5p. A shell may have gaps between its marks, so its centre is a mean and needn't be a level. Weight in a distant band can pull a mark far out, and the centre too.", "The shares of the highest filled and the lowest empty state are means over any states that are degenerate with them. Those within 0.3 eV can differ, since a flatter band nearby can outweigh that state.", "The rest of the states lies in shells that aren't named, such as most elements' outer s, or in no orbital, as between the atoms. Most metals' empty p shells aren't projected on, so their neighbours' counts and shares take in part of that weight.", "The empty d shell of Cs isn't projected on, so the other atoms' shares take in part of that weight.", "These states are calculated without spin–orbit coupling, which would split Cs 5p."], "caution": "The crystal's structure or ground state is in some doubt; see the notes after the results.", "values": {"filled_shells": {"Cs 5p": {"electrons_per_atom": 6.0, "centre_eV": -6.82, "lower_mark_eV": -7.4, "upper_mark_eV": -5.6}, "C 2p": {"electrons_per_atom": 2.5, "centre_eV": -5.64, "lower_mark_eV": -9.5, "upper_mark_eV": -2.5}, "O 2p": {"electrons_per_atom": 4.7, "centre_eV": -3.96, "lower_mark_eV": -7.8, "upper_mark_eV": -1.3}, "N 2p": {"electrons_per_atom": 3.5, "centre_eV": -4.03, "lower_mark_eV": -5.1, "upper_mark_eV": -2.6}, "H 1s": {"electrons_per_atom": 0.6, "centre_eV": -5.5, "lower_mark_eV": -9.9, "upper_mark_eV": -3.3}, "Cl 3p": {"electrons_per_atom": 5.0, "centre_eV": -4.06, "lower_mark_eV": -7.4, "upper_mark_eV": -2.2}}, "shares_within_0.3_eV_of_the_valence_band_top_percent": {"C 2p": 49, "O 2p": 36, "N 2p": 9, "Cl 3p": 5, "the rest": 2}, "shares_within_0.3_eV_of_the_conduction_band_bottom_percent": {"C 2p": 52, "O 2p": 33, "N 2p": 11, "Cl 3p": 2, "the rest": 2}, "shares_of_the_highest_filled_state_percent": {"C 2p": 48, "O 2p": 37, "N 2p": 10, "Cl 3p": 3, "the rest": 2}, "shares_of_the_lowest_empty_state_percent": {"C 2p": 51, "O 2p": 33, "N 2p": 11, "Cl 3p": 2, "the rest": 2}}, "structure": {"cell": {"a": 5.947, "b": 10.595, "c": 12.365, "alpha": 108.86, "beta": 92.58, "gamma": 90.78}, "sites": [["Cs", "2i", 0.252, 0.4687, 0.1254], ["C", "2i", 0.2289, 0.0425, 0.9828], ["C", "2i", 0.21, 0.6124, 0.4448], ["C", "2i", 0.2315, 0.9269, 0.879], ["C", "2i", 0.2453, 0.014, 0.0899], ["C", "2i", 0.2417, 0.7995, 0.8825], ["C", "2i", 0.2551, 0.1266, 0.1902], ["C", "2i", 0.2566, 0.8848, 0.0939], ["C", "2i", 0.2579, 0.1625, 0.5456], ["C", "2i", 0.2572, 0.7701, 0.9903], ["C", "2i", 0.2702, 0.8605, 0.1998], ["C", "2i", 0.3885, 0.7226, 0.4922], ["C", "2i", 0.4221, 0.2792, 0.5841], ["O", "2i", 0.1841, 0.3475, 0.8607], ["O", "2i", 0.2158, 0.159, 0.9807], ["O", "2i", 0.275, 0.6546, -0.0076], ["O", "2i", 0.4001, 0.3721, 0.6725], ["N", "2i", 0.2614, 0.2211, 0.2703], ["N", "2i", 0.2791, 0.8421, 0.2872], ["H", "2i", 0.088, 0.6164, 0.5091], ["H", "2i", 0.1178, 0.624, 0.3703], ["H", "2i", 0.1207, 0.1752, 0.6034], ["H", "2i", 0.1917, 0.1493, 0.4585], ["H", "2i", 0.2015, 0.2588, 0.8657], ["H", "2i", 0.2504, 0.3475, 0.7899], ["H", "2i", 0.2836, 0.5138, 0.4195], ["H", "2i", 0.3147, 0.8211, 0.5125], ["H", "2i", 0.3474, 0.0718, 0.5418], ["H", "2i", 0.4664, 0.7203, 0.5736], ["Cl", "2i", 0.2265, 0.9627, 0.7536], ["Cl", "2i", 0.2422, 0.6634, 0.7618]], "relaxed_in": "r²SCAN+rVV10", "starting_structure": "a measured one from the Crystallography Open Database"}, "ground_state": {"method": "r²SCAN+rVV10", "program": "our DFT code", "energy_above_hull_meV_per_atom": 339, "magnetic_order": "none"}, "notes_on_the_results": {"notes": ["Cs 5p nowhere holds most of the states, so it has no band of its own.", "The remaining notes are on the crystal's structure and ground state.", "At its size, the gap in r²SCAN+rVV10 is typically 20 to 40% too narrow, by our tests, and can be under half the real one."]}, "run_times": {"this_property": ["Our DFT code, r²SCAN+rVV10 single point with density of states (62 atoms, 45 k-points, 300-point k-mesh for the density of states): 3.9 min on 16 vCPUs (AMD EPYC)."]}}